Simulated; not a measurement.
{"formula": "KRuF6", "space_group": "R-3m", "property": "Mössbauer parameters", "of": {"nucleus": "99Ru"}, "method": {"name": "r²SCAN", "program": "dft", "known_error": "In our tests its isomer shifts missed 11 measured ones by 0.06 mm/s on average, of a range of 1.9."}, "notes": ["The parameters are for atoms at rest. Velocities are for the γ ray of 89.4 keV. The coupling is eQVzz, for the excited level's tabulated quadrupole moment Q of +231 mb (Stone, IAEA, INDC(NDS)-0833, 2021).", "The hyperfine field rests on the calculated magnetic order, leaves out its orbital and dipolar parts, which can be as large, and isn't given as a value. In our tests on two oxides, with parallel spins, it was 0.9 and 2.9 times the measured one.", "The isomer shift is against Ru metal, from the density at the nucleus by a straight line that is fitted to the measured shifts of 11 sites. Four of those are complex ions, which we calculated in salts of our own choice. We haven't compared this nucleus's calculated couplings with measured ones.", "The gradients are those of the magnetic state, whose order, uneven filling of the orbitals or slight distortion can give a site a gradient or an asymmetry that the structure's symmetry forbids.", "The gradient at Ru depends on how its open d shell is filled, which spin–orbit coupling, left out here, can change. In our tests on four salts of Fe with nearly degenerate d orbitals, the splittings were mostly 1.6 to 3 times too large.", "The remaining notes are on the crystal's structure and ground state.", "r²SCAN can choose the wrong magnetic order, or give one to a crystal that really has none."], "caution": "The crystal's structure or ground state is in some doubt; see the notes after the results.", "structure": {"cell": {"a": 7.52, "c": 7.303}, "sites": [["K", "3a", 0, 0, 0], ["Ru", "3b", 0, 0, 0.5], ["F", "18h", 0.1155, 0.8845, 0.6515]], "relaxed_in": "r²SCAN", "starting_structure": "a calculated one from the Materials Project"}, "values": {"sites": {"Ru": {"isomer_shift_mm_per_s": 0.09, "quadrupole_coupling_mm_per_s": -0.05, "Vzz_1e21_V_per_m2": -0.67, "asymmetry": 0, "Vzz_axis": "along c", "contact_hyperfine_field_T": null}}}, "ground_state": {"method": "r²SCAN", "program": "dft", "energy_above_hull_meV_per_atom": 0, "magnetic_order": "antiferromagnetic"}, "notes_on_the_results": {"notes": ["At Ru the calculation gives a contact hyperfine field of size 56.9 T.", "By Löwdin's projections, Ru's d orbitals hold 5.57 electrons, and dxy + dx²−y² − (dxz + dyz)/2 − dz² is +0.02, with z along the axis of Vzz. These counts move charge from anions to cations, so they compare only between sites with like neighbours, and to about 0.03 electron. A positive imbalance makes Vzz more positive, but uneven p orbitals, which aren't counted, often outweigh it.", "The remaining notes are on the crystal's structure and ground state.", "Without a U, the gap in r²SCAN of a compound with moments on an open d shell can be several times too narrow.", "The ground state leaves out spin–orbit coupling, which is strong on Ru, and can change or remove the moments, and with them the order and any gap."]}, "run_times": {"this_property": ["r²SCAN single point with electric field gradients (16 atoms, 175 k-points, spin-polarised): 8 s on 16 vCPUs (AMD EPYC).", "r²SCAN single point (16 atoms, 175 k-points, spin-polarised): 10 s on 16 vCPUs (AMD EPYC).", "Together these used 4.8 vCPU-minutes."]}}